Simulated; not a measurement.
{"formula": "Er", "space_group": "P6_3/mmc", "property": "relaxed structure and ground state", "method": {"name": "HSEsol", "program": "our DFT code", "in_general": "The crystal is relaxed with density functional theory in our DFT code, a plane-wave PAW code, using HSEsol, a hybrid of PBEsol with a quarter of exact exchange at short range, with spin. DFT starts from a learned potential's guess (PET-MAD or PET-OMat) where that lies near the starting structure, and from the starting structure too where the guess goes far. A few collinear magnetic orders are tried wherever a moment survives, and the relaxation keeps the starting symmetry unless such an order lowers it. All this is at 0 K, for perfectly ordered crystals, without zero-point energy, spin–orbit coupling, a Hubbard U or long-range dispersion forces. Here r²SCAN relaxes each crystal first and searches its magnetic orders. HSEsol then relaxes it again on a coarser k-mesh, and its energy is corrected to the usual mesh by the change that r²SCAN shows between the two. In HSE06, where we tested it, that leaves an error of about 2 meV per atom in an insulator, and up to 20 in a metal. Where both functionals give a crystal no moments and a gap of over 0.15 eV, and r²SCAN shows that the coarser mesh displaces its structure, that is corrected in the same way.", "caveats": ["In a magnetic alloy or element, HSEsol has several states of the d orbitals, and one of lower symmetry may lie below this one. In our tests in HSE06 one did in four of eight such metals, by 0.04 to 0.21 eV per atom. Opposed spins can themselves lower the symmetry and reach such a state, so the difference between the two orders may be off by as much.", "Holding 4f in the core can leave false steps in formation energy against La and Lu, which keep it in the valence. We haven't measured them in HSEsol. A frozen 4f shell overstates the lanthanides' contraction. In our r²SCAN tests against measured cells, insulators' volumes were typically 2% too large with Pr or Nd and 1 to 2% too small with Dy to Tm, against 0.5% too large with Y, La or Lu.", "HSEsol keeps HSE06's screening length, which HSE06's authors chose partly by its agreement with 13 solids' measured band gaps.", "Our PAW files hold the 4f electrons of Er in the core, as those of a trivalent ion, so its 4f moments and levels are left out unless a method treats that shell by name."]}, "notes": ["Er is calculated as trivalent, with its 4f electrons held in the core, so their moment and levels are left out. Its PAW file is pslibrary's, regenerated by Quantum ESPRESSO 7.5's atomic code with an added f projector that was set by agreement with VASP.", "Holding 4f in the core can leave false steps in formation energy against La and Lu, which keep it in the valence. We haven't measured them in HSEsol. A frozen 4f shell overstates the lanthanides' contraction. In our r²SCAN tests against measured cells, insulators' volumes were typically 2% too large with Pr or Nd and 1 to 2% too small with Dy to Tm, against 0.5% too large with Y, La or Lu.", "In a magnetic alloy or element, HSEsol has several states of the d orbitals, and one of lower symmetry may lie below this one. In our tests in HSE06 one did in four of eight such metals, by 0.04 to 0.21 eV per atom. Opposed spins can themselves lower the symmetry and reach such a state, so the difference between the two orders may be off by as much.", "HSEsol began from r²SCAN's result, and ran on a coarser k-mesh. Its energy is corrected to the usual mesh by the change that r²SCAN shows between the two, which in a metal leaves it uncertain by 5 to 20 meV per atom."], "structure": {"cell": {"a": 3.533, "c": 5.641}, "sites": [["Er", "2c", "1/3", "2/3", 0.25]], "relaxed_in": "HSEsol", "starting_structure": "a measured one from the Crystallography Open Database", "before_relaxation": {"space_group": "P6_3/mmc", "cell": {"a": 3.559, "c": 5.587}, "sites": [["Er", "2c", "1/3", "2/3", 0.25]]}}, "values": {"volume_Å3_per_atom": 30.49, "density_g_per_cm3": 9.11, "formation_energy_eV_per_atom": 0.0, "band_gap_eV": 0.0, "magnetic_order_without_4f_moments": "ferromagnetic", "net_spin_moment_without_4f_moments_μB_per_formula_unit": 0.62, "largest_atomic_spin_moment_without_4f_moments_μB": 0.35}, "measured": ["Measured at an unlisted temperature: a = 3.559 Å and c = 5.587 Å (Spedding et al., Acta Crystallographica, 1956; COD 9010995). The relaxed volume is 0.5% smaller."], "notes_on_the_results": {"notes": ["Relaxed Er: space group P6_3/mmc, 2 atoms in the primitive cell, 30.49 Å³ per atom, 9.11 g/cm³", "Neighbours: Er has 12 Er (6 at 3.48 and 6 at 3.53 Å) [anticuboctahedron].", "Formation energy: 0.000 eV per atom, from hcp Er (space group P6_3/mmc, with weak ferromagnetic 5d moments in HSEsol).", "Magnetism: undecided, since its best parallel and opposed orders are too close to rank. The results here are for the one that is ferromagnetic, with a net moment of 0.62 μB per formula unit (μ₀M = 0.238 T). The moments within atomic spheres, whose radii are about 0.4 of each atom's shortest bond and so grow with it, are Er 0.35 μB. Er's 4f moment is left out, since its 4f electrons are held in the core. r²SCAN searched the magnetic orders from seven collinear starts, and its best with opposed spins was then relaxed in HSEsol too. In HSEsol that lies 13.2 meV per Er above parallel spins, give or take 20 on these k-meshes, which is too little to rank them. In r²SCAN itself, the best order with opposed spins lies 6.2 meV per Er above parallel spins.", "r²SCAN had relaxed the crystal to 31.12 Å³ per atom.", "Band gap (HSEsol): none, so it is a metal."]}, "run_times": {"this_calculation": ["Our DFT code, r²SCAN single point, 16 runs: from 8 s (2 atoms, 1,152 k-points, light settings) to 37 s (4 atoms, 576 k-points, spin-polarised, light settings) on 4 vCPUs, summing to 4.5 min.", "Our DFT code, r²SCAN single point (4 atoms, 1,800 k-points, spin-polarised): 7 s on 16 vCPUs (AMD EPYC).", "Our DFT code, r²SCAN relaxation, 3 runs (2 atoms): from 8 s (1,764 k-points, 4 steps) to 29 s (1,764 k-points, spin-polarised, 5 steps) on 4 vCPUs (Intel Xeon), summing to 59 s.", "Our DFT code, r²SCAN relaxation, 5 runs (spin-polarised): from 6 s (4 atoms, 484 k-points, 6 steps) to 21 s (2 atoms, 4,332 k-points, 5 steps) on 16 vCPUs (Intel Xeon), summing to 57 s.", "Our DFT code, HSEsol single point, 2 runs (spin-polarised): 4.9 min (2 atoms, 968 k-points) and 10 min (4 atoms, 484 k-points) on 16 vCPUs (Intel Xeon).", "Our DFT code, HSEsol relaxation, 2 runs (spin-polarised, 4 steps): 7.2 min (2 atoms, 968 k-points) and 10 min (4 atoms, 484 k-points) on 16 vCPUs (AMD EPYC).", "Together these used 9.2 vCPU-hours."]}}